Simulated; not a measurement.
{"formula": "Cd2TeSe", "space_group": "P3m1", "property": "phonon spectrum", "method": {"name": "harmonic phonons by finite displacements in r²SCAN+rVV10", "program": "The DFT code for the forces and phonopy 4.13 for the dynamical matrices, with our own scripts for the force constants, their interpolation and the sums", "known_error": "In our tests of r²SCAN on insulators without moments, the highest optical frequency at Γ, without any longitudinal shift, was typically 1.3% from the measured one (91 crystals) and the entropy at 298 K 1.2% (62), with nine in ten within about 6 and 4%, but one soft polar mode was 30% too low. Those tests had phonopy's usual interpolation, and not this one, which hasn't been tested against measurement. It's least sure for the softest sound waves, which it can make too stiff or too soft, and so for the displacements, above all in layers, chains or molecules."}, "notes": ["The force constants are from frozen waves at 4 distinct wavevectors, on a superlattice that is at least 8 Å across.", "The LO–TO splitting is from Born charges and ε∞ found by perturbation theory with r²SCAN.", "The optical frequencies at Γ are without the shift of the longitudinal modes.", "On a superlattice under 10 Å across the displacements may be off by 5% or more, since it has few of the long waves on which they rest.", "The sums over the modes are given whether or not the crystal survives to each temperature, and leave out anharmonicity and thermal expansion.", "An instability between the calculated wavevectors could be missed, as could a weak one to a uniform strain.", "The Debye temperature is that of a Debye spectrum with the same mean frequency, and can lie far from the usual one, which rests on the sound waves.", "The values leave out spin–orbit coupling.", "The remaining notes are on the crystal's structure and ground state.", "Without spin–orbit coupling, a narrow gap in r²SCAN+rVV10 of a compound of Sb, Te, Hg or Tl can be too wide as well as too narrow.", "With spin–orbit coupling a gap in r²SCAN+rVV10 is usually too narrow, so it needn't be nearer the real one than the gap without."], "caution": "The crystal's structure or ground state is in some doubt; see the notes after the results.", "structure": {"cell": {"a": 4.459, "c": 7.303}, "sites": [["Cd", "1a", 0, 0, 0], ["Cd", "1b", "1/3", "2/3", 0.4678], ["Te", "1a", 0, 0, 0.613], ["Se", "1b", "1/3", "2/3", 0.1059]], "relaxed_in": "r²SCAN+rVV10", "starting_structure": "a calculated one from the Materials Project"}, "values": {"has_imaginary_modes": false, "highest_frequency_cm-1": 196, "optical_frequencies_at_gamma_cm-1": [28, 28, 115, 143, 150, 150, 157, 157, 177], "highest_longitudinal_frequency_at_gamma_cm-1": 196, "frequencies_at_zone_boundary_cm-1": {"A": [22, 22, 27, 27, 73, 83, 149, 149, 156, 156, 162, 195], "M": [25, 38, 46, 49, 104, 124, 143, 154, 155, 164, 169, 182], "L": [29, 32, 37, 41, 119, 121, 150, 155, 156, 163, 165, 180]}, "dispersion_cm-1": {"(ζ, 0, 0)": {"ζ = 0": [0, 0, 0, 28, 28, 115, 143, 150, 153, 157, 177, 184], "ζ = 1/8*": [13, 16, 31, 35, 45, 113, 143, 150, 154, 158, 178, 182], "ζ = 1/4*": [21, 30, 36, 57, 71, 115, 141, 152, 154, 160, 177, 180], "ζ = 3/8*": [24, 38, 39, 56, 94, 123, 141, 154, 154, 162, 172, 181], "ζ = 1/2": [25, 38, 46, 49, 104, 124, 143, 154, 155, 164, 169, 182]}, "(ζ, ζ, 0)": {"ζ = 0": [0, 0, 0, 28, 28, 115, 143, 150, 153, 157, 177, 184], "ζ = 1/6*": [32, 32, 47, 56, 75, 116, 140, 153, 155, 162, 175, 180], "ζ = 1/4*": [40, 44, 51, 64, 95, 119, 138, 151, 161, 163, 170, 181], "ζ = 1/3*": [41, 45, 55, 72, 107, 109, 140, 147, 160, 164, 172, 181], "ζ = 1/2": [25, 38, 46, 49, 104, 124, 143, 154, 155, 164, 169, 182]}, "(0, 0, ζ)": {"ζ = 0": [0, 0, 0, 28, 28, 115, 150, 150, 157, 157, 157, 196], "ζ = 1/8*": [8, 8, 21, 28, 28, 112, 150, 150, 157, 157, 158, 196], "ζ = 1/4*": [15, 15, 28, 28, 41, 105, 149, 149, 157, 157, 160, 196], "ζ = 3/8*": [20, 20, 28, 28, 60, 94, 149, 149, 156, 156, 161, 196], "ζ = 1/2": [22, 22, 27, 27, 73, 83, 149, 149, 156, 156, 162, 195]}}, "density_of_states": {"bin_width_cm-1": 10, "percent_of_modes": [0, 1, 7, 11, 8, 5, 2, 1, 1, 2, 4, 6, 2, 0, 9, 16, 12, 6, 6, 0]}, "mean_frequency_cm-1": 111, "mean_frequency_by_element_cm-1": {"Cd": 97, "Te": 110, "Se": 139}, "debye_temperature_of_the_mean_frequency_K": 213, "widest_gap_cm-1": 14, "branch_groups": [{"branches": 6, "range_cm-1": [0, 124], "kinetic_energy_percent": {"Cd": 66, "Te": 21, "Se": 13}}, {"branches": 6, "range_cm-1": [138, 196], "kinetic_energy_percent": {"Se": 37, "Cd": 34, "Te": 29}}], "zero_point_energy_meV_per_atom": 20.6, "vibrational_free_energy_meV_per_atom": {"50 K": 19, "100 K": 10, "200 K": -20, "298 K": -62, "600 K": -235, "1000 K": -524}, "vibrational_entropy_J_per_K_mol_atoms": {"50 K": 9.9, "100 K": 21.0, "200 K": 36.2, "298 K": 45.7, "600 K": 62.9, "1000 K": 75.6}, "isochoric_heat_capacity_J_per_K_mol_atoms": {"50 K": 12.2, "100 K": 19.7, "200 K": 23.4, "298 K": 24.2, "600 K": 24.8, "1000 K": 24.9}, "isochoric_specific_heat_at_298_K_J_per_g_K": 0.225, "mean_on_site_force_constant_N_per_m": {"Cd": 82, "Te": 113, "Se": 103}, "rms_displacement_along_one_axis_at_298_K_Å": {"Cd": 0.159, "Te": 0.145, "Se": 0.134}, "rms_displacement_along_one_axis_at_0_K_Å": {"Cd": 0.049, "Te": 0.044, "Se": 0.047}, "rms_displacement_by_axis_at_298_K_Å": {"Cd": {"c": 0.162, "perpendicular to c": 0.158}, "Te": {"c": 0.138, "perpendicular to c": 0.149}, "Se": {"c": 0.142, "perpendicular to c": 0.13}}}, "measured": ["Measured on CdSe0.5Te0.5 (alloy, wurtzite, P63mc): zone-centre LO phonon 194 cm⁻¹ (single crystal, 300 K, CdSe-like mode, average of A1 and E1, far-infrared reflectivity).", "Measured on CdSe0.5Te0.5 (alloy, wurtzite, P63mc): zone-centre LO phonon 157 cm⁻¹ (single crystal, 300 K, CdTe-like mode, average of A1 and E1, far-infrared reflectivity)."], "ground_state": {"method": "r²SCAN+rVV10", "program": "dft", "energy_above_hull_meV_per_atom": 21, "magnetic_order": "none"}, "notes_on_the_results": {"notes": ["For the interpolation, each force constant, apart from the dipoles' part, which is summed by Ewald's method, is shared among its pair's periodic images, with weights that fall as the seventh power of their distance, and the shares are then adjusted to meet Born and Huang's conditions of rotational invariance and zero stress. That leaves the modes at the superlattice's own wavevectors as they were calculated.", "The zone's boundary is listed only where a wave doubles the cell. The softest mode there has 52% of its kinetic energy on Cd and 42% on Te, and moves the atoms mostly perpendicular to c.", "The dispersion's lines are in the reciprocal axes of the conventional cell, and run from Γ up to the wave that doubles the primitive cell. A point with * is interpolated, which is least sure for the lowest branches, and can make a real mode imaginary, or an imaginary one real. At ζ = 0 the longitudinal modes have their shift for that direction. On a superlattice under 10 Å across, a low mode with * can be off by half or more, as one was in our test of HfVGe.", "The remaining notes are on the crystal's structure and ground state.", "Another structure of this formula, one from the Materials Project in space group P-4m2, lies 6 meV per atom below the crystal."]}, "run_times": {"this_property": ["r²SCAN+rVV10 single point (4 atoms, 576 k-points): 22 s on 4 vCPUs (AMD EPYC).", "r²SCAN+rVV10 single point, 28 runs: from 15 s (4 atoms, 576 k-points) to 50 s (8 atoms, 288 k-points) on 16 vCPUs (AMD EPYC), summing to 14 min.", "r²SCAN DFPT permittivity and Born charges with their ground state (4 atoms, 375 k-points, further k-points of its own for the field's response): 22 s on 16 vCPUs (AMD EPYC).", "phonopy, phonon spectrum and thermal properties from given force constants (4 atoms): 2 s on 4 vCPUs (AMD EPYC).", "phonopy, phonon spectrum and thermal properties from given force constants (4 atoms): 3 s on 1 vCPU (Intel Xeon).", "phonopy, phonon density of states from given force constants (4 atoms): 1 s on 1 vCPU (Intel Xeon).", "phonopy, phonon dispersion from given force constants (4 atoms): 1 s on 1 vCPU (Intel Xeon).", "Together these used 3.9 vCPU-hours."]}}